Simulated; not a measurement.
{"formula": "LuYO2(O2)", "space_group": "Cm", "property": "elastic stiffness", "method": {"name": "r²SCAN, from the stresses under strains of about 1% with the atoms relaxed, at 0 K", "program": "dft", "known_error": "In our tests of r²SCAN on semiconductors and insulators without moments, the bulk modulus was typically 6% from the measured one (167 crystals), and the shear modulus 4%, mostly too high (57)."}, "notes": ["The constants are the independent ones, in Voigt's notation, with x along a and y in the plane of a and b.", "The first three moduli are a polycrystal's, as Hill's means of Reuss's and Voigt's bounds, and they give the sound speeds and the Debye temperature. The hydrostatic bulk modulus is a single crystal's, in the limit of zero pressure. The minimum conductivity is Cahill's estimate of what vibrations alone would carry in the same solid fully disordered, at high temperature, and isn't the crystal's.", "An elastically stable crystal can still have unstable vibrations.", "The remaining notes are on the crystal's structure and ground state.", "The gap in r²SCAN is typically 20 to 30% too narrow, by our tests."], "values": {"bulk_modulus_GPa": 165, "shear_modulus_GPa": 68.5, "young_modulus_GPa": 181, "poisson_ratio": 0.32, "elastically_stable": true, "elastic_constants_GPa": {"C11": 254, "C12": 150, "C13": 112, "C22": 241, "C23": 123, "C33": 230, "C44": 88.2, "C55": 99.2, "C66": 74.9, "C15": -48.1, "C25": 17.2, "C35": 8.5, "C46": 9.1}, "density_g_per_cm3": 7.26, "hydrostatic_bulk_modulus_GPa": 164, "bulk_modulus_bounds_GPa": [164, 166], "shear_modulus_bounds_GPa": [61.9, 75.1], "universal_anisotropy_index": 1.1, "bulk_over_shear_modulus": 2.41, "young_moduli_along_x_y_z_GPa": [118, 119, 157], "linear_compressibilities_along_x_y_z_per_TPa": [1.96, 1.62, 2.51], "longitudinal_sound_speed_km_per_s": 5.94, "transverse_sound_speed_km_per_s": 3.07, "mean_sound_speed_km_per_s": 3.44, "debye_temperature_K": 441, "minimum_lattice_thermal_conductivity_W_per_m_K": 1.2}, "structure": {"cell": {"a": 6.77, "b": 3.65, "c": 6.103, "beta": 96.04}, "sites": [["Lu", "2a", 0, 0, 0], ["Y", "2a", 0.3635, 0, 0.457], ["O", "2a", 0.0346, 0, 0.3693], ["O", "2a", 0.327, 0, 0.0773], ["O", "2a", 0.5872, 0, 0.7842], ["O", "2a", 0.7745, 0, 0.6817]], "relaxed_in": "r²SCAN", "starting_structure": "a calculated one from the Alexandria database"}, "ground_state": {"method": "r²SCAN", "program": "dft", "energy_above_hull_meV_per_atom": 17, "magnetic_order": "none"}, "run_times": {"this_property": ["r²SCAN relaxation in a fixed cell for the elastic constants, 8 runs (6 atoms, 256 k-points): from 14 s to 74 s (both of those: 5 steps) on 4 vCPUs, summing to 4.9 min."]}}